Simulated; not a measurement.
{"material": "amorphous SiO₂/largely crystalline HfO₂ with an oxide layer of 75% Nb and 25% Ge", "family": "dipole layers between amorphous silica and largely crystalline hafnia", "design": {"dopant": "Ge", "codopant": "Nb", "share": 75}, "added_cations_1e14_per_cm2": {"Ge": 1.81, "Nb": 5.44}, "method": "Learned potentials made this structure. NEP89 quenched the two films, and PET-MAD relaxed them, and then, with every mass set to 25 u, melted the middle of the stack at 5000 K, held it at 3200 K for 4.5 ps, cooled it to 1400 K in 9 ps and then to 100 K, and relaxed it. r²SCAN at 500 eV (PAW, Γ point, dipole correction) then relaxed it for up to 12 steps, towards 0.12 eV/Å. Atoms tagged 0 stayed where the potentials put them, and those tagged 2 moved as one body. The undoped stacks' and crystalline oxides' values were calculated beforehand in the DFT code, with the same PAW files. A threshold shift is the vacuum step of a blank, which is the same stack with a layer of HfO₂, less this stack's.", "check_against_measurements": "This method missed its check: for six elements, differences between mean shifts were 0.32 V off, where 0.25 was allowed and predicting no change gives 0.44. That supports a large change's direction, and not its size. The other quantities are unchecked. No measured shift was compared for Ge. No measured shift was compared for Nb.", "limits": "There is no silicon channel, gate metal or fixed charge, and the layer was put at the interface by hand. The potentials have no explicit long-range electrostatics. PET-MAD's energies favour large dipoles more than r²SCAN's do, so it probably exaggerates differences between layers. The slab's free faces can set its gap. The melt's height is fixed by an assumed volume for each oxide, which the added thickness mostly repeats.", "note": "This is one small glass. Its step scatters from glass to glass by 0.6 to 1.2 V, depending on the layer, so only the mean of many is a prediction. A state's shares are as the DFT code divides it among the atoms, and another division would give other shares.", "zero_of_the_shifts": "The blank only adds HfO₂ to HfO₂, which should shift nothing, yet its vacuum step lies 0.26 ± 0.05 V from that of the stack with no layer, for an unknown cause. So the zero of these shifts is unsure by about that much, and those from the blank were mostly more negative than the measured ones. This layer's mean shift is negative from the blank and positive from the stack with no layer, so the calculation doesn't show which way it moves a threshold.", "threshold_shift_of_all_cells_V": {"mean": -0.16, "standard_error": 0.061, "cells": 126, "mean_from_the_stack_with_no_layer": 0.1}, "r2SCAN": {"vacuum_step_hafnia_less_silica_eV": -1.062, "slab_gap_eV": 2.897, "highest_filled_state_shares": {"O": 0.94, "Si": 0.0, "Hf": 0.05, "Nb": 0.0, "Ge": 0.0}, "lowest_empty_state_shares": {"O": 0.29, "Si": 0.0, "Hf": 0.02, "Nb": 0.68, "Ge": 0.0}, "threshold_shift_V": -0.327, "largest_force_left_eV_per_angstrom": 0.093, "dopants": {"Ge": {"effective_coordination_number": 4.0, "oxygen_bond_angstrom": 1.758, "share_of_its_oxygens_on_Si": 0.0, "share_of_its_oxygens_on_Hf": 0.75}, "Nb": {"effective_coordination_number": 5.03, "oxygen_bond_angstrom": 1.937, "share_of_its_oxygens_on_Si": 0.28, "share_of_its_oxygens_on_Hf": 0.48}}, "Si_O_Si_bridges": 43, "oxygens_on_one_Si": 10, "O_O_bonds": 0}, "structure_from_the_learned_potentials": {"cell_angstrom": [10.5, 10.5, 29.0], "elements": "O O O Si O O Si Si O O O O O O Si O O Si Si O O O Si O O Si Si Si Si O O O Si Si O O O O O O O O O Si O Si O O O O O O Si Si Si O Si O Si O Si O O Si O Si Si O O O O O O O Hf O O O Hf O O O Hf O O O O Hf Hf Hf O Hf Hf Hf O Hf Hf O Hf O Hf Hf O O O Hf Hf O O O O O Hf O O O Hf O O O Hf Hf O Hf O Hf Hf O O O O O O O O O Hf O O O O O O O O O Nb O Nb O O O O O O O O O Nb Nb Nb O O O O O O O Nb Ge Ge", "tags": "001010111011001110000110000011110101011110001100110011000111111100001100212122211211121222112121112111212212211112122212222121111112221122221212111111111111111111111111111", "positions_angstrom": [[1.993, 1.491, 8.619], [4.124, 2.274, 7.222], [1.794, 9.446, 11.95], [9.264, 4.665, 5.698], [8.563, 9.669, 15.312], [5.684, 2.677, 5.191], [4.759, 9.997, 9.248], [3.746, 4.074, 10.866], [8.597, 8.679, 9.623], [8.797, 4.752, 7.253], [6.881, 6.896, 10.575], [1.073, 5.734, 9.392], [2.145, 7.383, 7.683], [10.11, 0.345, 8.375], [6.473, 5.347, 10.439], [8.387, 0.547, 10.332], [3.575, 3.628, 9.344], [0.971, 0.713, 7.612], [4.201, 2.12, 5.617], [4.209, 0.537, 5.255], [8.827, 8.846, 5.708], [4.126, 2.794, 11.752], [8.736, 10.199, 8.985], [0.707, 1.694, 6.329], [6.186, 9.282, 5.687], [2.077, 8.446, 6.45], [9.853, 7.606, 6.018], [4.667, 9.713, 6.075], [4.885, 1.455, 11.321], [7.422, 9.182, 11.965], [7.509, 4.546, 11.401], [6.696, 4.746, 8.927], [0.854, 7.152, 8.647], [8.924, 3.883, 10.997], [7.365, 2.613, 7.322], [4.935, 5.176, 10.916], [4.688, 10.034, 7.664], [4.178, 0.24, 12.14], [10.125, 8.382, 12.799], [0.628, 8.2, 9.945], [3.986, 8.19, 12.578], [10.065, 7.369, 7.644], [2.804, 2.816, 5.044], [7.881, 3.848, 8.24], [4.76, 1.046, 9.753], [10.071, 2.242, 13.27], [1.689, 9.894, 7.055], [1.978, 3.761, 7.321], [10.142, 4.874, 11.346], [6.066, 9.227, 9.751], [3.549, 8.567, 5.774], [7.71, 10.076, 7.711], [3.386, 9.396, 11.668], [1.098, 5.464, 10.999], [2.926, 2.761, 8.19], [8.186, 3.61, 5.025], [1.425, 3.113, 5.935], [3.558, 9.238, 10.053], [8.857, 3.506, 15.688], [6.722, 2.896, 18.381], [7.252, 8.447, 10.496], [9.36, 0.762, 13.35], [9.212, 2.583, 11.902], [0.757, 8.243, 11.605], [9.304, 6.249, 5.282], [7.235, 2.443, 5.7], [7.643, 9.903, 6.1], [7.726, 0.898, 5.409], [8.859, 3.397, 9.455], [2.311, 4.511, 11.424], [0.268, 4.088, 5.365], [0.856, 7.983, 5.466], [8.344, 4.639, 23.922], [9.412, 8.182, 20.276], [1.8, 2.886, 23.546], [6.86, 1.124, 20.152], [8.342, 1.139, 23.918], [0.329, 9.887, 22.161], [9.715, 8.136, 22.448], [1.659, 8.128, 19.64], [6.607, 0.573, 13.81], [0.327, 2.888, 22.159], [5.27, 8.362, 18.318], [6.641, 10.073, 18.314], [1.698, 4.754, 20.017], [3.052, 9.894, 21.963], [4.16, 8.183, 20.24], [1.801, 9.887, 23.549], [1.801, 6.385, 23.542], [7.052, 6.386, 23.55], [5.919, 0.931, 16.476], [2.72, 2.898, 19.912], [4.467, 8.139, 22.445], [2.674, 10.006, 19.857], [3.095, 8.139, 23.914], [8.044, 9.808, 19.878], [8.121, 6.38, 19.763], [6.866, 7.97, 19.715], [7.048, 2.886, 23.547], [4.4, 6.27, 18.485], [8.227, 2.607, 19.853], [0.284, 4.767, 18.444], [0.652, 1.138, 23.974], [4.195, 3.001, 18.414], [3.095, 4.636, 23.913], [9.715, 1.137, 22.447], [7.942, 0.389, 16.754], [5.904, 8.14, 23.975], [5.577, 2.886, 22.157], [4.026, 7.778, 16.56], [4.212, 1.189, 20.324], [1.02, 1.434, 16.174], [5.39, 1.227, 18.676], [3.054, 6.388, 21.959], [1.376, 6.773, 11.891], [5.579, 6.388, 22.16], [4.462, 1.136, 22.447], [0.654, 4.64, 23.972], [5.776, 6.884, 14.468], [8.303, 9.887, 21.964], [7.05, 9.887, 23.547], [9.713, 4.637, 22.447], [8.345, 8.137, 23.92], [2.14, 2.536, 15.016], [0.654, 8.134, 23.973], [2.887, 6.451, 19.857], [0.109, 8.327, 18.274], [9.366, 1.032, 20.409], [2.411, 4.285, 15.902], [6.83, 4.671, 20.234], [9.425, 4.453, 20.014], [8.302, 6.387, 21.964], [0.329, 6.386, 22.153], [5.903, 4.637, 23.972], [7.039, 5.666, 18.028], [9.655, 6.504, 18.371], [4.466, 4.637, 22.443], [5.901, 1.136, 23.973], [3.048, 2.882, 21.96], [3.094, 1.138, 23.923], [4.239, 4.631, 20.33], [8.299, 2.89, 21.963], [1.853, 6.131, 17.866], [5.581, 9.888, 22.154], [9.043, 9.54, 18.076], [4.355, 9.738, 14.84], [6.802, 6.19, 16.02], [4.07, 10.058, 18.348], [9.604, 8.289, 14.729], [1.174, 2.2, 13.294], [8.258, 2.025, 15.743], [1.179, 2.852, 18.443], [9.762, 3.441, 14.323], [6.446, 1.729, 11.591], [3.964, 1.936, 14.732], [6.644, 7.849, 16.869], [7.631, 4.545, 15.539], [2.895, 6.594, 14.762], [5.611, 4.506, 18.817], [4.246, 7.905, 14.472], [3.295, 5.877, 16.527], [1.108, 10.228, 18.299], [0.268, 8.174, 16.163], [8.466, 6.918, 15.012], [9.807, 4.037, 16.882], [5.08, 5.137, 16.427], [1.748, 1.196, 20.251], [9.222, 1.593, 18.03], [7.793, 0.542, 12.23], [0.484, 1.329, 17.859], [5.227, 0.759, 14.877]]}, "structure_after_r2SCAN": {"cell_angstrom": [10.5, 10.5, 29.0], "elements": "O O O Si O O Si Si O O O O O O Si O O Si Si O O O Si O O Si Si Si Si O O O Si Si O O O O O O O O O Si O Si O O O O O O Si Si Si O Si O Si O Si O O Si O Si Si O O O O O O O Hf O O O Hf O O O Hf O O O O Hf Hf Hf O Hf Hf Hf O Hf Hf O Hf O Hf Hf O O O Hf Hf O O O O O Hf O O O Hf O O O Hf Hf O Hf O Hf Hf O O O O O O O O O Hf O O O O O O O O O Nb O Nb O O O O O O O O O Nb Nb Nb O O O O O O O Nb Ge Ge", "tags": "001010111011001110000110000011110101011110001100110011000111111100001100212122211211121222112121112111212212211112122212222121111112221122221212111111111111111111111111111", "positions_angstrom": [[1.993, 1.491, 8.619], [4.124, 2.274, 7.222], [1.931, 9.284, 12.017], [9.264, 4.665, 5.698], [8.722, 9.155, 15.072], [5.684, 2.677, 5.191], [4.812, 9.92, 9.237], [3.784, 3.951, 10.882], [8.638, 8.61, 9.541], [8.797, 4.752, 7.253], [6.958, 6.764, 10.544], [1.047, 5.706, 9.352], [2.145, 7.383, 7.683], [10.11, 0.345, 8.375], [6.504, 5.23, 10.484], [8.339, 0.474, 10.287], [3.638, 3.577, 9.341], [0.971, 0.713, 7.612], [4.201, 2.12, 5.617], [4.209, 0.537, 5.255], [8.827, 8.846, 5.708], [4.139, 2.65, 11.751], [8.748, 10.155, 8.958], [0.707, 1.694, 6.329], [6.186, 9.282, 5.687], [2.077, 8.446, 6.45], [9.853, 7.606, 6.018], [4.667, 9.713, 6.075], [4.971, 1.335, 11.364], [7.444, 9.006, 11.87], [7.554, 4.426, 11.428], [6.676, 4.672, 8.953], [0.854, 7.152, 8.647], [8.978, 3.798, 10.995], [7.365, 2.613, 7.322], [4.975, 5.049, 10.99], [4.688, 10.034, 7.664], [4.318, 0.063, 12.156], [10.174, 8.163, 12.643], [0.694, 8.2, 9.923], [4.15, 7.955, 12.425], [10.065, 7.369, 7.644], [2.804, 2.816, 5.044], [7.881, 3.848, 8.24], [4.893, 0.946, 9.791], [10.327, 1.879, 12.995], [1.689, 9.894, 7.055], [1.978, 3.761, 7.321], [10.178, 4.82, 11.342], [6.082, 9.036, 9.64], [3.549, 8.567, 5.774], [7.71, 10.076, 7.711], [3.509, 9.236, 11.659], [1.137, 5.368, 10.943], [2.926, 2.761, 8.19], [8.186, 3.61, 5.025], [1.425, 3.113, 5.935], [3.593, 9.185, 10.032], [9.152, 2.955, 15.494], [7.035, 2.278, 18.146], [7.294, 8.314, 10.397], [9.54, 0.449, 13.072], [9.326, 2.486, 11.858], [0.883, 8.138, 11.557], [9.304, 6.249, 5.282], [7.235, 2.443, 5.7], [7.643, 9.903, 6.1], [7.726, 0.898, 5.409], [8.883, 3.38, 9.435], [2.313, 4.366, 11.366], [0.268, 4.088, 5.365], [0.856, 7.983, 5.466], [8.636, 3.987, 23.642], [9.698, 7.556, 19.992], [2.092, 2.234, 23.266], [7.167, 0.486, 19.879], [8.634, 0.488, 23.638], [0.621, 9.235, 21.881], [10.007, 7.484, 22.167], [1.949, 7.506, 19.374], [6.75, 0.226, 13.77], [0.619, 2.236, 21.879], [5.55, 7.745, 18.046], [6.905, 9.438, 18.039], [2.001, 4.115, 19.771], [3.344, 9.242, 21.683], [4.462, 7.515, 19.945], [2.093, 9.235, 23.268], [2.093, 5.734, 23.262], [7.344, 5.735, 23.27], [6.14, 0.474, 16.33], [3.007, 2.261, 19.642], [4.759, 7.487, 22.165], [2.946, 9.378, 19.585], [3.387, 7.487, 23.634], [8.321, 9.167, 19.601], [8.409, 5.74, 19.47], [7.158, 7.323, 19.416], [7.34, 2.234, 23.267], [4.688, 5.591, 18.167], [8.553, 1.966, 19.58], [0.603, 4.172, 18.21], [0.944, 0.486, 23.694], [4.5, 2.387, 18.158], [3.387, 3.984, 23.633], [10.007, 0.485, 22.167], [8.184, -0.124, 16.519], [6.196, 7.489, 23.695], [5.869, 2.234, 21.877], [4.26, 7.195, 16.319], [4.477, 0.555, 20.064], [1.214, 0.836, 15.877], [5.674, 0.607, 18.446], [3.346, 5.737, 21.679], [1.519, 6.671, 11.799], [5.872, 5.737, 21.88], [4.754, 0.484, 22.167], [0.946, 3.988, 23.692], [6.014, 6.41, 14.164], [8.595, 9.235, 21.684], [7.342, 9.235, 23.267], [10.005, 3.986, 22.167], [8.637, 7.485, 23.64], [2.207, 2.05, 14.721], [0.946, 7.482, 23.693], [3.189, 5.816, 19.569], [0.375, 7.735, 18.025], [9.668, 0.38, 20.127], [2.557, 3.764, 15.634], [7.118, 4.072, 19.974], [9.723, 3.826, 19.764], [8.594, 5.735, 21.684], [0.621, 5.734, 21.873], [6.195, 3.985, 23.692], [7.312, 5.019, 17.716], [9.957, 5.888, 18.113], [4.758, 3.985, 22.163], [6.193, 0.484, 23.693], [3.34, 2.231, 21.68], [3.386, 0.487, 23.642], [4.54, 4.008, 20.057], [8.591, 2.239, 21.683], [2.152, 5.525, 17.623], [5.873, 9.236, 21.874], [9.317, 8.955, 17.806], [4.61, 9.228, 14.784], [7.038, 5.595, 15.689], [4.355, 9.435, 18.099], [9.786, 7.785, 14.528], [1.417, 1.736, 12.879], [8.532, 1.488, 15.477], [1.485, 2.235, 18.155], [10.273, 2.903, 14.275], [6.507, 1.64, 11.709], [4.055, 1.45, 14.627], [6.906, 7.207, 16.593], [7.949, 3.99, 15.196], [3.174, 6.057, 14.478], [5.914, 3.877, 18.559], [4.484, 7.422, 14.252], [3.564, 5.287, 16.223], [1.408, 9.615, 18.006], [0.495, 7.628, 15.915], [8.68, 6.374, 14.711], [9.992, 3.449, 16.759], [5.324, 4.544, 16.015], [2.02, 0.567, 19.962], [9.508, 0.994, 17.77], [7.84, 0.334, 12.191], [0.769, 0.714, 17.586], [5.335, 0.307, 14.788]]}, "run_times": ["melt and quench of 2 cells with the learned potential PET-MAD, 64 runs (171 atoms): 3,231 to 6,951 s each on 4 vCPUs (AMD EPYC).", "r²SCAN relaxation, 127 runs (171 atoms): 97 to 907 s each on 16 vCPUs (AMD EPYC, Intel Xeon).", "HSE06 single point, 4 runs (171 atoms): 388 to 1,281 s each on 16 vCPUs (AMD EPYC, Intel Xeon)."]}